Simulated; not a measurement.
{"conductor": "Cu (fcc)", "boundary": "Σ13 (431)[-111] symmetric tilt boundary", "disorientation_deg": 27.8, "guest": "Ag", "series": ["The resistance that guests add to the Σ13 (431)[-111] symmetric tilt boundary of Cu (fcc)", "The resistance that Ag adds to conductors' grain boundaries"], "method": "Landauer transmission at zero bias between two semi-infinite perfect crystals, from plane-wave PAW DFT in our DFT code, in r²SCAN, PBEsol and LAK (the meta-GGA of Lebeda, Aschebrock and Kümmel), all on one structure. The junction's potential comes from a slab of 138 atoms, with about 15 Å or more of each crystal, k-points that span 38 Å or more, a Gaussian smearing of 0.1 eV and no search for lower electronic states. Each crystal's potential comes from a bulk run of its own. The plane waves fade out smoothly around 450 eV in r²SCAN, 360 eV in PBEsol and 570 eV in LAK. The conductance per area, G, is averaged over the electrons' energies at 300 K, with the atoms at rest, and is summed over 1,278 inequivalent k-points in r²SCAN, which the program refined. With G₁ and G₂ the perfect crystals' ballistic conductances, the specific resistance is 1/G − (1/G₁ + 1/G₂)/2, a formula that takes the arriving electrons' directions to be randomised. 1 fΩ m² is 10⁻¹⁵ Ω m². Those sizes and methods are of the cell with 3.07 guests per nm². The clean boundary has the same cutoffs, in its own repeat.", "structure_found_by": "The clean boundary is flat, ordered and at 0 K. 692 trials on interatomic potentials, ranked by the learned potential PET-MAD, proposed its forms. r²SCAN relaxed the best in a periodic bicrystal, whose boundaries are about 12 Å apart, and this is the lowest that ended soundly, or the simplest that ties with it. It was then set between two perfect crystals at r²SCAN's lattice, which were held at the offset of that bicrystal's grains, and r²SCAN relaxed the 19 Å between them again, in a slab with about 7 Å or more of each. At 1.02 guests per nm², a learned potential proposed the guest's sites, r²SCAN relaxed 7 of them, and the lowest sound one was taken. Each denser cell starts from that site in a smaller repeat, with no new search, so it needn't be the lowest form at its coverage, and whether it would form wasn't calculated. Every cell was relaxed as a bicrystal with guests at one of its two boundaries, whose grains could part and slide, and then between perfect crystals as the clean one was. The guests are an ordered array, and not a random one. The dilute guest had no moment over 0.1 μB, so no cell has spin.", "tests": "On 15 ordered grain boundaries in 11 conductors, 25 Å of each crystal in the slab changed the resistance by at most 0.5%. Relaxing a region about 10 Å thicker around each of those boundaries changed its resistance by at most 2%. As a second code, SIESTA with TBtrans repeated 200 of our smaller ordered boundaries in PBEsol, on the same structures and by the same formula. Of those, 95 had a guest, and 183 were drawn at random. It gave no result on 2 more. Our DFT code's whole resistance differed from SIESTA's by a median 1.3%, and by at most 20%. In seven null tests, in which the guest was the host's own atom in a shaken supercell, the resistance came within 1.5% of the clean boundary's, and our margin for a real change is twice that. Without the refined run, what the guests add in the main method moved by a median 0.2% of the clean boundary's resistance, and by at most 3%, in 51 cells of 19 cases. A null test at copper's coherent twin was then 3.6% off, so without that run the margin is 7% at a boundary that reflects under a tenth.", "lab_check": "We found no usable measurement of what a known amount of an impurity adds to a boundary's resistance. On elemental metals' clean boundaries this method missed its lab check, as in earlier studies, since real polycrystals resisted up to several times as much.", "the_dilute_site": {"about": "In r²SCAN, PBEsol and RPBE, on r²SCAN's structures, scaled to each method's lattice, at a fixed length and at 0 K. A negative energy favours the boundary over the guest's lowest site in the bulk. In 20 tests, twice the area moved such an energy by about 0.04 eV on average (3 to 6% of the mean size), and by 0.2 eV at most. The lab check above isn't of these energies.", "sort": "in place of Cu", "distance_from_the_boundary's_plane_A": 0.01, "segregation_energy_eV": {"r²SCAN": -0.64, "PBEsol": -0.61, "RPBE": -0.53}}, "by_coverage": [{"guests_per_nm2": 1.02, "guests'_spacing_along_their_rows_and_between_those_A": [9.8, 10.0], "doubts": ["Some of these results are doubtful; see the notes after them."], "results": {"r²SCAN": {"specific_resistance_fOhm_m2": 0.15, "conductance_per_fOhm_m2": 0.9856, "perfect_crystal's_ballistic_conductance_per_fOhm_m2": 1.16, "percent_of_channels_reflected": 14.8, "program's_estimate_of_the_k_sum's_error_in_the_conductance_percent": 0.4}, "PBEsol": {"specific_resistance_fOhm_m2": 0.149, "conductance_per_fOhm_m2": 0.9873, "perfect_crystal's_ballistic_conductance_per_fOhm_m2": 1.16, "percent_of_channels_reflected": 14.7, "program's_estimate_of_the_k_sum's_error_in_the_conductance_percent": 0.4}, "LAK": {"specific_resistance_fOhm_m2": 0.155, "conductance_per_fOhm_m2": 0.9789, "perfect_crystal's_ballistic_conductance_per_fOhm_m2": 1.15, "percent_of_channels_reflected": 15.2, "program's_estimate_of_the_k_sum's_error_in_the_conductance_percent": 0.5}}, "clean_boundary's_specific_resistance_fOhm_m2": {"r²SCAN": 0.141, "PBEsol": 0.141, "LAK": 0.146}, "added_resistance_fOhm_m2": {"r²SCAN": 0.008, "PBEsol": 0.008, "LAK": 0.008}, "added_as_percent_of_the_clean": {"r²SCAN": 6, "PBEsol": 6, "LAK": 6}, "agreement": "All 3 methods with a value have it raise the resistance, by 6%.", "in_r²SCAN": {"guest's_neighbours_within_1.25_times_its_shortest_bonds_A": {"Cu": [2.59, 2.61, 2.64, 2.64, 2.67, 2.67, 2.7, 2.71, 2.71, 3.12, 3.12, 3.13, 3.13, 3.24, 3.24]}, "widening_over_the_clean_boundary_A": 0.05, "grains'_slide_from_the_start_A": 0.0, "largest_change_in_a_distance_under_3.5_A_from_the_start_A": 0.02, "guest's_Bader_charge_e": -0.07}, "notes_on_the_results": {"doubts": ["In r²SCAN and PBEsol and LAK this cell or the clean one lacks the second, refined self-consistent run, so their difference is less sure."]}}, {"guests_per_nm2": 3.07, "guests'_spacing_along_their_rows_and_between_those_A": [5.7, 5.8], "doubts": ["Some of these results are doubtful; see the notes after them."], "results": {"r²SCAN": {"specific_resistance_fOhm_m2": 0.169, "conductance_per_fOhm_m2": 0.9678, "perfect_crystal's_ballistic_conductance_per_fOhm_m2": 1.16, "percent_of_channels_reflected": 16.3, "program's_estimate_of_the_k_sum's_error_in_the_conductance_percent": 0.4}, "PBEsol": {"specific_resistance_fOhm_m2": 0.168, "conductance_per_fOhm_m2": 0.9697, "perfect_crystal's_ballistic_conductance_per_fOhm_m2": 1.16, "percent_of_channels_reflected": 16.3, "program's_estimate_of_the_k_sum's_error_in_the_conductance_percent": 0.3}, "LAK": {"specific_resistance_fOhm_m2": 0.175, "conductance_per_fOhm_m2": 0.9608, "perfect_crystal's_ballistic_conductance_per_fOhm_m2": 1.15, "percent_of_channels_reflected": 16.8, "program's_estimate_of_the_k_sum's_error_in_the_conductance_percent": 0.3}}, "clean_boundary's_specific_resistance_fOhm_m2": {"r²SCAN": 0.141, "PBEsol": 0.141, "LAK": 0.146}, "added_resistance_fOhm_m2": {"r²SCAN": 0.027, "PBEsol": 0.027, "LAK": 0.028}, "added_as_percent_of_the_clean": {"r²SCAN": 19, "PBEsol": 19, "LAK": 19}, "agreement": "All 3 methods with a value have it raise the resistance, by 19%.", "in_r²SCAN": {"guest's_neighbours_within_1.25_times_its_shortest_bonds_A": {"Cu": [2.6, 2.62, 2.64, 2.64, 2.69, 2.69, 2.69, 2.7, 2.7, 3.14, 3.15, 3.18, 3.19, 3.19, 3.23, 3.24]}, "widening_over_the_clean_boundary_A": 0.12, "grains'_slide_from_the_start_A": 0.01, "largest_change_in_a_distance_under_3.5_A_from_the_start_A": 0.1, "guest's_Bader_charge_e": -0.06}, "notes_on_the_results": {"doubts": ["In r²SCAN and PBEsol and LAK this cell or the clean one lacks the second, refined self-consistent run, so their difference is less sure."]}}], "the_boundary": {"about": "In r²SCAN, for the clean boundary in the periodic bicrystal. A bond joins atoms within 3.05 Å. An atom is disturbed if its neighbours lie, as a root mean square, over a tenth of the shortest bond from their places in either grain.", "lattice_constants_A": [3.576, 3.576, 3.576], "energy_J_m2": 0.94, "excess_volume_A3_per_A2": 0.28, "repeat's_area_A2": 32.6, "the_boundary's_plane_is": "a mirror", "disturbed_atoms_per_nm2": 36.8, "net_bonds_missing_per_nm2": 24.5, "shortest_distances_A": {"bicrystal": {"Cu–Cu": 2.29}, "bulk": {"Cu–Cu": 2.53}}}, "structure_at_3.07_guests_per_nm2": {"guest's_place_among_the_atoms_between_counted_from_0": 27, "repeat_in_the_plane_A": [[6.1932, 0.0, 0.0], [2.0644, 5.2632, 0.0]], "lower_crystal": {"fills_the_heights_below_A": 2.95, "vectors_A": [[2.0644, 5.2632, 0.0], [-6.1932, 0.0, 0.0], [-2.0644, 1.417, 0.3506]], "atoms_A": [["Cu", 6.197, 4.551, 5.93]]}, "atoms_between_A": [["Cu", 2.067, 3.741, 3.127], ["Cu", 6.196, 5.157, 3.474], ["Cu", 2.066, 1.313, 3.824], ["Cu", 6.197, 2.729, 4.183], ["Cu", 4.129, 4.149, 4.528], ["Cu", 6.193, 0.3, 4.885], ["Cu", 4.131, 1.721, 5.218], ["Cu", 2.063, 3.134, 5.589], ["Cu", 6.191, 4.55, 5.93], ["Cu", 2.064, 0.711, 6.277], ["Cu", 6.199, 2.121, 6.646], ["Cu", 4.12, 3.541, 6.978], ["Cu", 2.054, 4.956, 7.352], ["Cu", 4.14, 1.122, 7.65], ["Cu", 2.065, 2.525, 8.063], ["Cu", 6.174, 3.927, 8.384], ["Cu", 2.047, 0.105, 8.71], ["Cu", 6.229, 1.508, 9.152], ["Cu", 4.121, 2.92, 9.442], ["Cu", 2.005, 4.343, 9.814], ["Cu", 4.132, 0.545, 10.018], ["Cu", 2.133, 1.924, 10.59], ["Cu", 6.135, 3.311, 10.862], ["Cu", 4.051, 4.734, 11.067], ["Cu", 4.019, 0.036, 12.265], ["Cu", 1.965, 3.754, 12.265], ["Cu", 4.088, 2.485, 12.267], ["Ag", 6.394, 1.096, 12.267], ["Cu", 4.051, 4.735, 13.465], ["Cu", 6.135, 3.313, 13.669], ["Cu", 2.133, 1.925, 13.942], ["Cu", 4.133, 0.547, 14.512], ["Cu", 2.005, 4.345, 14.717], ["Cu", 4.121, 2.922, 15.09], ["Cu", 6.229, 1.51, 15.38], ["Cu", 2.048, 0.107, 15.821], ["Cu", 6.175, 3.929, 16.147], ["Cu", 2.065, 2.527, 16.468], ["Cu", 4.141, 1.124, 16.881], ["Cu", 2.055, 4.958, 17.179], ["Cu", 4.121, 3.543, 17.553], ["Cu", 6.2, 2.123, 17.886], ["Cu", 2.065, 0.713, 18.254], ["Cu", 6.192, 4.552, 18.601], ["Cu", 2.064, 3.137, 18.942], ["Cu", 4.133, 1.723, 19.313], ["Cu", 6.194, 0.303, 19.647], ["Cu", 4.13, 4.152, 20.004], ["Cu", 6.198, 2.732, 20.349], ["Cu", 2.067, 1.316, 20.707], ["Cu", 6.197, 5.159, 21.058], ["Cu", 2.069, 3.743, 21.404]], "upper_crystal": {"fills_the_heights_above_A": 21.582, "vectors_A": [[-2.0644, -5.2632, 0.0], [6.1932, 0.0, 0.0], [2.0644, -1.417, 0.3506]], "atoms_A": [["Cu", 6.198, 4.554, 18.601]]}}, "run_times": ["r²SCAN relaxation between two leads, in our DFT code (92 atoms): 11 s on one H200.", "r²SCAN relaxation of a bicrystal and its third vector, in our DFT code (204 atoms): 168 s on 32 vCPUs (AMD EPYC).", "r²SCAN relaxation of a bicrystal and its third vector, in our DFT code (204 atoms): 11 s on one H100.", "r²SCAN relaxation between two leads, in our DFT code, 2 runs (92 to 276 atoms): 131 to 801 s each on 32 vCPUs (AMD EPYC 9755).", "r²SCAN transmission in our DFT code (414 atoms): 811 s on one H100.", "PBEsol transmission in our DFT code (414 atoms): 809 s on one H100.", "LAK transmission in our DFT code (414 atoms): 1,086 s on one H100.", "r²SCAN transmission in our DFT code, 2 runs (138 atoms): 2,221 to 2,738 s each on 32 vCPUs (AMD EPYC 9755, Intel Xeon).", "PBEsol transmission in our DFT code, 2 runs (138 atoms): 1,361 to 2,324 s each on 32 vCPUs (AMD EPYC).", "LAK transmission in our DFT code, 2 runs (138 atoms): 2,374 to 3,312 s each on 32 vCPUs (AMD EPYC, Intel Xeon).", "r²SCAN relaxation of a bicrystal and its third vector, in our DFT code, 2 runs (68 atoms): 95 to 138 s each on 16 vCPUs (Intel Xeon, Intel Xeon 6975P-C)."]}